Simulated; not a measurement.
{"formula": "LaAgSb", "space_group": "P6_3/mmc", "property": "Mössbauer parameters", "of": {"nucleus": "121Sb"}, "method": {"name": "r²SCAN+rVV10", "program": "dft", "known_error": "In our tests its isomer shifts missed 16 measured ones by 0.5 mm/s on average, and its quadrupole couplings missed 83 measured ones of various elements, three of them Sb's, by 10% in the median."}, "notes": ["The parameters are for atoms at rest. Velocities are for the γ ray of 37.13 keV. The coupling is eQVzz, for the ground level's tabulated quadrupole moment Q of −543 mb (Stone, IAEA, INDC(NDS)-0833, 2021).", "The isomer shift is against InSb, from the density at the nucleus by a straight line that is fitted to the measured shifts of 16 sites. In our tests that line put InSb itself at +0.47 mm/s, and not at zero. How well it ranks similar crystals hasn't been tested.", "Spin–orbit coupling is left out, which can move the gradients at and beside Sb. In our tests it moved some heavy elements' by next to nothing, and Bi's in Bi₂Se₃ by over half."], "values": {"sites": {"Sb": {"isomer_shift_mm_per_s": 1.44, "quadrupole_coupling_mm_per_s": 3.73, "Vzz_1e21_V_per_m2": -8.51, "asymmetry": 0, "Vzz_axis": "along c"}}}, "structure": {"cell": {"a": 4.697, "c": 16.893}, "sites": [["La", "2a", 0, 0, 0], ["La", "2b", 0, 0, 0.25], ["Ag", "4f", "1/3", "2/3", 0.1609], ["Sb", "4f", "1/3", "2/3", 0.6124]], "relaxed_in": "r²SCAN+rVV10", "starting_structure": "a guess, made by putting other elements into another crystal's structure, and relaxing or resizing it with learned potentials"}, "ground_state": {"method": "r²SCAN+rVV10", "program": "dft", "energy_above_hull_meV_per_atom": 90, "magnetic_order": "none"}, "notes_on_the_results": {"notes": ["By Löwdin's projections, Sb's valence shell holds 1.57 s and 3.95 p electrons, of which the p orbital along the axis of Vzz holds 1.34 electrons, and the two across it 1.31 each on average. These counts move charge from anions to cations, so they compare only between sites with like neighbours, and to about 0.03 electron. In our tests an imbalance of under 0.2 electron followed the gradient poorly. In a few test crystals an s electron was worth about −19 mm/s of shift, and a p electron +1."]}, "run_times": {"this_property": ["r²SCAN+rVV10 single point with electric field gradients, 2 runs (12 atoms): 6 s (363 k-points) and 16 s (784 k-points) on 16 vCPUs (AMD EPYC).", "r²SCAN+rVV10 single point (12 atoms, 363 k-points): 12 s on 16 vCPUs (AMD EPYC).", "Together these used 9.1 vCPU-minutes."]}}